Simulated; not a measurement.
{"formula": "BaLaCdNbO6", "space_group": "P1", "property": "band gap", "method": {"name": "HSE06, without phonons or spin–orbit coupling, but for the values that name the coupling", "program": "dft"}, "notes": ["HSE06's band edges were sought on its k-mesh, at points where the ground state's bands lie at or near their edges, and where its own levels pointed to a narrower gap. So a place that symmetry doesn't fix is usually taken from those bands, and is only rough.", "Coordinates of k are in the reciprocal axes of the conventional cell."], "structure": {"cell": {"a": 5.837, "b": 5.858, "c": 5.873, "alpha": 90.45, "beta": 119.34, "gamma": 119.35}, "sites": [["Ba", "1a", 0, 0, 0], ["La", "1a", 0.0087, 0.487, 0.5253], ["Cd", "1a", 0.5066, 0.7508, 0.2558], ["Nb", "1a", 0.5057, 0.2555, 0.7525], ["O", "1a", 0.0366, 0.0787, 0.5534], ["O", "1a", 0.4599, 0.9505, 0.9042], ["O", "1a", 0.472, 0.5392, 0.569], ["O", "1a", 0.4856, 0.0753, 0.456], ["O", "1a", 0.617, 0.4817, 0.0984], ["O", "1a", 0.9775, 0.4711, 0.9305]], "relaxed_in": "r²SCAN", "starting_structure": "a calculated one from the Alexandria database"}, "values": {"band_gap_eV": 4.68, "gap_type": "indirect", "valence_top_at": "zone-boundary point k = (0.5, −0.5, 0)", "conduction_bottom_at": "near k = (0.35, −0.35, 0.38)", "least_direct_gap_eV": 4.76, "least_direct_gap_at": "zone-boundary point k = (0.5, −0.5, 0)", "band_gap_with_spin_orbit_eV": 4.66}, "ground_state": {"method": "r²SCAN", "program": "dft", "energy_above_hull_meV_per_atom": 32, "band_gap_eV": 3.64, "magnetic_order": "none"}, "notes_on_the_results": {"notes": ["The gap with spin–orbit coupling is HSE06's, less the 0.02 eV that the coupling takes from the gap in r²SCAN on this structure."], "on_the_method": {"known_error": "In our tests on 35 oxides of early transition metals to which it gave over 4 eV, HSE06's gap was always wider than the measured one, mostly an edge of absorption, by 1.0 eV on average."}}, "run_times": {"this_property": ["HSE06 single point with band energies (10 atoms, 60 k-points, bands at 9 k-points): 29 s on 16 vCPUs (Intel Xeon).", "r²SCAN+SOC single point with band energies (10 atoms, 4×4×4 k-mesh, with a search for the band edges over many further k-points): 15 s on 16 vCPUs (AMD EPYC).", "Together these used 12 vCPU-minutes.", "Of these, the runs added for a study of the band edges with spin–orbit coupling (methods run: r²SCAN+SOC) used 4.0 vCPU-minutes.", "A calculation may also rest on runs that weren't added for it."]}}